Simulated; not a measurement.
{"formula": "Ba3Tb2O5Cl2", "space_group": "I4/mmm", "property": "quasiparticle band gap", "method": {"name": "G₀W₀ from r²SCAN, without phonons or spin–orbit coupling", "program": "our DFT code", "known_error": "In our tests on five crystals with 4f electrons in the core, to which it gave 4 to 7 eV, G₀W₀ from r²SCAN lay 0.4 to 2.2 eV above the measured gap, mostly an edge of absorption, which real 4f levels can lower."}, "notes": ["The 4f electrons of Tb are held in the core, so this is the gap between the other bands, and any 4f level inside it is missed. There is no harder PAW file with that core, so every run has the usual one for Tb.", "Excitons absorb light below this gap: by some tens of meV in a covalent semiconductor, by up to several tenths of an eV in an oxide, and by 1 to 4 eV where molecular ions or separate groups, such as NO₂⁻ or VO₄³⁻, hold them.", "Our DFT code gives the quasiparticle levels, and our own scripts extrapolate them in plane waves and k-points and interpolate them onto a denser mesh of k-points.", "Coordinates of k are in the reciprocal axes of the conventional cell.", "The remaining notes are on the crystal's structure and ground state.", "Tb is calculated as trivalent, with its 4f electrons held in the core, so their moment and levels are left out. Its PAW file is pslibrary's, regenerated with an added f projector that was set by agreement with VASP."], "caution": "Some of these results are doubtful; see the notes after them.", "values": {"band_gap_eV": 5.7, "gap_type": "indirect, but nearly direct", "valence_top_at": "Γ", "conduction_bottom_at": "zone-boundary point k = (0, 0, 1)", "least_direct_gap_eV": 5.71, "least_direct_gap_at": "zone-boundary point k = (0, 0, 1)", "numerical_error_eV": 0.13, "quasiparticle_weight_at_valence_top": 0.77, "quasiparticle_weight_at_conduction_bottom": 0.84, "gap_between_the_same_states_in_r²SCAN_eV": 4.01, "gap_between_the_same_states_with_bare_exchange_eV": 13.1}, "structure": {"cell": {"a": 4.444, "c": 24.975}, "sites": [["Ba", "2a", 0, 0, 0], ["Ba", "4e", 0, 0, 0.162], ["Tb", "4e", 0, 0, 0.4141], ["O", "2b", 0, 0, 0.5], ["O", "8g", 0, 0.5, 0.0975], ["Cl", "4e", 0, 0, 0.2944]], "relaxed_in": "r²SCAN", "starting_structure": "a calculated one from the Open Quantum Materials Database"}, "ground_state": {"method": "r²SCAN", "program": "our DFT code", "energy_above_hull_meV_per_atom": 6, "band_gap_eV": 4.0, "magnetic_order_without_4f_moments": "none"}, "notes_on_the_results": {"notes": ["At their nearest, the two edges' k-points lie 0.25 Å⁻¹ apart.", "Other k-points, in another valley or along a flat band, lie so near an edge in energy that whether the gap is direct is too close to tell. Taken at face value, the valence band is 0.02 eV lower at the zone-boundary point k = (0, 0, 1) than at Γ.", "In r²SCAN the valence-band top is at the zone-boundary point k = (0, 0, 1), where G₀W₀'s band is too near its own top to tell which is higher.", "On 49 k-points, with the screening and the empty bands cut off at 100 eV, G₀W₀'s gap is an unconverged 5.00 eV. Extrapolating the mesh, from 25 and 49 points, changes that by 0.00 eV. Extrapolating the basis, by runs with harder PAW files and cutoffs of up to 260 eV on a coarser mesh, and by a remainder that is fitted to higher cutoffs in small cells, changes it by +0.69 eV. An edge lies between the mesh's points, where the correction is interpolated. The numerical error is about ±0.13 eV, mostly from the basis.", "The remaining notes are on the crystal's structure and ground state.", "Tb's filled 4f level can really lie above the anions' bands, and narrow the gap greatly. Tb₂O₃'s measured optical gap is 3.8 eV (quoted by Gillen et al., arXiv:1208.0503), while in our test HSE06 gave 5.1 with Tb's 4f shell frozen."]}, "run_times": {"this_property": ["Our DFT code, G₀W₀@r²SCAN quasiparticle energies with their ground state, 3 runs (12 atoms): from 82 s (16 k-points, 608 bands, 100 eV screening cutoff) to 2.5 min (16 k-points, 651 bands, 105 eV screening cutoff) on 4 vCPUs (Intel Xeon), summing to 5.2 min.", "Our DFT code, G₀W₀@r²SCAN quasiparticle energies with their ground state, 2 runs (12 atoms): 19 s (49 k-points, 608 bands, 100 eV screening cutoff) and 37 s (16 k-points, 1,235 bands, 165 eV screening cutoff) on 16 vCPUs (AMD EPYC).", "Our DFT code, G₀W₀@r²SCAN quasiparticle energies with their ground state (12 atoms, 16 k-points, 2,396 bands, 260 eV screening cutoff): 2.9 min on 60 vCPUs (Intel Xeon).", "Our DFT code, r²SCAN single point with band energies (12 atoms, 49 k-points, bands at 11 k-points): 10 s on 4 vCPUs (Intel Xeon).", "Together these used 3.5 vCPU-hours."]}}